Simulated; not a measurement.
{"formula": "NbSb", "space_group": "Cmcm", "property": "relaxed structure and formation energy", "method": {"name": "r²SCAN", "program": "dft", "known_error": "On compounds other than oxides and halides in our tests, it missed measured formation enthalpies by 0.06 eV per atom and volumes by 1.6% on average. Its competing phases and elements may have used any of our builds. Put on one zero, their energies agreed within 0.13 meV per atom in nine of ten, but about one magnetic run in fifty ended in another state."}, "notes": ["A learned potential took the relaxation's first steps, and DFT finished it. No distortion of lower symmetry was looked for, except any that an order of spins or orbitals brings, so the crystal may be unstable against one.", "The values with spin–orbit coupling rest on a further run, with no atom moved. All the others leave it out.", "The hull is built from a list of measured and predicted phases of these elements, in the same method. Most of those were relaxed by a learned potential and then loosely by DFT, which in a few left the potential's cell as it was.", "In our tests the cohesive energies of 22 transition metals missed by 0.4 eV per atom on average, and a compound carries its elements' errors in proportion.", "The states at the Fermi level are averaged over about 0.1 eV.", "A label such as Nb1 counts that element's sites, in the structure's order.", "The formation energy is relative to bcc Nb and rhombohedral Sb."], "values": {"formation_energy_eV_per_atom": -0.286, "energy_above_hull_meV_per_atom": 69, "cohesive_energy_eV_per_atom": 4.77, "band_gap_eV": 0.0, "states_at_fermi_level_per_eV_per_atom": 0.44, "unenhanced_sommerfeld_coefficient_mJ_per_K2_per_mol_of_atoms": 1.04, "density_g_per_cm3": 8.65, "volume_Å3_per_atom": 20.6, "magnetic_order": "none", "formation_energy_with_spin_orbit_eV_per_atom": -0.285, "band_gap_with_spin_orbit_eV": 0.0, "states_at_fermi_level_with_spin_orbit_per_eV_per_atom": 0.44, "dimensions_of_bonding": 3, "is_polar": false, "nearest_neighbours_Å": {"Nb–Sb": 2.76}, "neighbours": {"Nb1": "5 Sb (2 at 2.76, 2 at 2.81 and 1 at 2.89 Å) and 4 Nb at 3.11 Å", "Nb2": "7 Sb at 2.84 to 3.04 Å and 3 Nb (2 at 3.11 and 1 at 3.37 Å)", "Sb1": "7 Nb (2 at 2.81, 4 at 2.84 and 1 at 2.89 Å)", "Sb2": "6 Nb at 2.76 to 3.04 Å and 3 Sb (1 at 3.09 and 2 at 3.12 Å)"}, "lowest_mixture_of_other_formulas": [{"formula": "Nb5Sb4", "space_group": "I4/m", "share_of_atoms": 0.75, "formation_energy_eV_per_atom": -0.367, "structure_is_from": "the Materials Project"}, {"formula": "NbSb2", "space_group": "C2/m", "share_of_atoms": 0.25, "formation_energy_eV_per_atom": -0.319, "structure_is_from": "the Materials Project"}], "energy_above_that_mixture_meV_per_atom": 69}, "structure": {"cell": {"a": 3.67, "b": 10.051, "c": 13.407}, "sites": [["Nb", "4c", 0, 0.1014, 0.25], ["Nb", "8f", 0, 0.4291, 0.1138], ["Sb", "4c", 0, 0.8135, 0.25], ["Sb", "8f", 0, 0.1408, 0.0464]], "relaxed_in": "r²SCAN", "before_relaxation": {"source": "a calculated one from the Alexandria database", "space_group": "Cmcm", "cell": {"a": 3.667, "b": 10.089, "c": 13.477}, "sites": [["Nb", "4c", 0, 0.0993, 0.25], ["Nb", "8f", 0, 0.4284, 0.1144], ["Sb", "4c", 0, 0.811, 0.25], ["Sb", "8f", 0, 0.1411, 0.0467]]}}, "notes_on_the_results": {"notes": ["Another structure of this formula, one built by analogy with a form of NbAs, in space group I4_1md, lies 46 meV per atom above the crystal.", "The relaxed crystal is itself among the listed phases, one from Alexandria.", "No lower state came from starting with parallel spins."]}, "run_times": {"relaxation_and_ground_state": ["The learned potential PET-MAD, first guess at the structure, which DFT may not use (12 atoms): 13 s on 4 vCPUs (AMD EPYC).", "r²SCAN single point, 2 runs (12 atoms): 14 s (180 k-points, light settings) and 17 s (40 k-points, spin-polarised) on 4 vCPUs (AMD EPYC).", "r²SCAN single point, 3 runs (12 atoms): from 10 s (180 k-points, spin-polarised, light settings) to 12 s (450 k-points) on 16 vCPUs, summing to 33 s.", "r²SCAN relaxation (12 atoms, 160 k-points, 6 steps): 14 s on 16 vCPUs (AMD EPYC).", "r²SCAN single point with band energies (12 atoms, 192 k-points, bands at 188 k-points): 14 s on 16 vCPUs (AMD EPYC).", "r²SCAN single point with density of states (12 atoms, 96 k-points, 768-point k-mesh for the density of states): 12 s on 16 vCPUs (AMD EPYC).", "r²SCAN+SOC single point with density of states (12 atoms, 96 k-points, 768-point k-mesh for the density of states): 38 s on 16 vCPUs (AMD EPYC).", "Together these used 33 vCPU-minutes."]}}